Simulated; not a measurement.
{"material": "amorphous Si₃N₄ on InAs", "family": "amorphous insulators on silicon, germanium and other cubic channels", "design": {"channel": "InAs", "host": "Si", "guest": null, "share": 0.1, "nitrogen": 1}, "what": "one periodic stack of amorphous Si₃N₄ and InAs(001), with two interfaces", "formula": "In48As40N124Si87", "method": "A stack is periodic, with two abrupt interfaces on InAs(001), and has no native oxide, interlayer, hydrogen or fixed charge. Both of the channel's faces end in In. The insulator has just enough extra anions to take the electrons of the faces' cut bonds. The insulator was melted and quenched between the faces by the learned potential PET-MAD, with every mass set to 25 u, under restraints that keep the channel whole, its back bonds free of anions, the anions apart and the film unpolarised. Then r²SCAN relaxed it for up to about eight steps at one k-point, with the channel's inner planes held, and lined up the two sides by the potentials at their atoms. The insulator's edges are medians over 4 cells of the glass alone, which PET-MAD quenched and r²SCAN relaxed. They are from PBE0 with 1/ε∞ of exact exchange, in one snapshot of PET-MAD's zero-point and 300 K vibrations. The channel's edges are HSE06's at r²SCAN's lattice, with the valence edge raised as spin–orbit coupling raises r²SCAN's. The code is our DFT code, but for the channel's lattice and spin–orbit shift and the glass's ε∞, which are VASP's.", "check_against_measurements": {"summary": "This method failed its check, against internal photoemission from one group on 12 channels and photoemission from seven groups on silicon. Between channels, a change in the insulator's conduction edge over the channel's valence edge was 0.68 eV off (root mean square), where 0.5 was allowed and predicting no change gives 0.70. A change of insulator was 0.69 eV off for electrons, against 0.64, and 0.87 for holes, against 0.92. Without silica, both were about twice as far off as predicting no change. Against internal photoemission, the conduction edges of insulators other than silica lay 0.5 eV too low on silicon, on average, and 0.5 eV too high on germanium. Barriers for holes were 0.7 eV too high on average, and Al₂O₃'s and HfO₂'s on silicon 0.9 to 2.3 eV too high. Nine of the alloy channels weren't compared, SiGe among them. The channel's gap, which the barrier for electrons subtracts, is unchecked, as are the density, the permittivity and the bonds.", "properties": {}}, "caveats": ["The potential feels no long-range field, and it sets where the ions near the interface end up, and so the interface's dipole. Melting eight pairs again in r²SCAN moved their mean barriers by up to 0.7 eV, and the standard errors leave that out.", "A stack has a gap if r²SCAN gives it over 0.3 eV at its one k-point. The others are averaged in, and the mean is unsound if they are the majority.", "By our own rule, a cell is partly crystallised if its cations' strongest Bragg peak is over half a perfect crystal's. Glassy ones have 0.15 to 0.4 of it, and some lie between.", "The hybrid's gaps of these glasses can miss those of real films by about 2 eV either way. Silica's is 9.9 eV against a measured 8.9 (Afanas'ev and Stesmans, 2000)."], "this_stack": {"electron_barrier_ev": 2.99, "hole_barrier_ev": 1.429, "r2scan_gap_at_one_k_point_ev": 1.136}, "mean_of_all_stacks": {"electron_barrier_ev": 3.179, "hole_barrier_ev": 1.24, "percent_with_a_gap": 50.0}, "partly_crystallised": false, "strongest_bragg_peak_of_the_cations": 0.148, "mean_atom_of_the_channel_faces": {"bonds_to_insulator_anions": 1.938, "bonds_to_insulator_cations": 0.625, "bonds_along_the_face": 0.0, "share_with_under_four_bonds": 0.125}, "largest_force_left_ev_angstrom": 0.105, "quench_ps": 13.8, "structure_from_learned_potential": {"lattice_angstrom": [[12.219, 0.0, 0.0], [0.0, 12.219, 0.0], [0.0, 0.0, 34.382]], "sites_fractional": [["In", 0.0383, 0.0149, 0.4417], ["In", 0.2627, 0.2866, 0.4329], ["In", 0.0059, 0.5373, 0.4509], ["In", 0.2463, 0.7177, 0.4352], ["In", 0.4702, 0.0027, 0.4383], ["In", 0.7851, 0.2809, 0.448], ["In", 0.4844, 0.4544, 0.4643], ["In", 0.7392, 0.7433, 0.4444], ["As", 0.1103, 0.3944, 0.3994], ["As", 0.3685, 0.1376, 0.3935], ["As", 0.137, 0.8739, 0.3968], ["As", 0.395, 0.6011, 0.403], ["As", 0.6193, 0.3698, 0.4059], ["As", 0.8871, 0.1316, 0.4021], ["As", 0.6143, 0.8794, 0.4007], ["As", 0.8733, 0.6328, 0.3995], ["In", 0.0026, 0.2543, 0.3543], ["In", 0.2502, 0.001, 0.352], ["In", 0.9999, 0.7528, 0.3549], ["In", 0.2537, 0.5035, 0.355], ["In", 0.509, 0.258, 0.3542], ["In", 0.7519, 0.0037, 0.3571], ["In", 0.4964, 0.7454, 0.3557], ["In", 0.7449, 0.4979, 0.3584], ["As", 0.125, 0.125, 0.311], ["As", 0.375, 0.375, 0.311], ["As", 0.125, 0.625, 0.311], ["As", 0.375, 0.875, 0.311], ["As", 0.625, 0.125, 0.311], ["As", 0.875, 0.375, 0.311], ["As", 0.625, 0.625, 0.311], ["As", 0.875, 0.875, 0.311], ["In", 0.0, 0.0, 0.2665], ["In", 0.25, 0.25, 0.2665], ["In", 0.0, 0.5, 0.2665], ["In", 0.25, 0.75, 0.2665], ["In", 0.5, 0.0, 0.2665], ["In", 0.75, 0.25, 0.2665], ["In", 0.5, 0.5, 0.2665], ["In", 0.75, 0.75, 0.2665], ["As", 0.125, 0.375, 0.2221], ["As", 0.375, 0.125, 0.2221], ["As", 0.125, 0.875, 0.2221], ["As", 0.375, 0.625, 0.2221], ["As", 0.625, 0.375, 0.2221], ["As", 0.875, 0.125, 0.2221], ["As", 0.625, 0.875, 0.2221], ["As", 0.875, 0.625, 0.2221], ["In", 0.0, 0.25, 0.1777], ["In", 0.25, 0.0, 0.1777], ["In", 0.0, 0.75, 0.1777], ["In", 0.25, 0.5, 0.1777], ["In", 0.5, 0.25, 0.1777], ["In", 0.75, 0.0, 0.1777], ["In", 0.5, 0.75, 0.1777], ["In", 0.75, 0.5, 0.1777], ["As", 0.125, 0.125, 0.1333], ["As", 0.375, 0.375, 0.1333], ["As", 0.125, 0.625, 0.1333], ["As", 0.375, 0.875, 0.1333], ["As", 0.625, 0.125, 0.1333], ["As", 0.875, 0.375, 0.1333], ["As", 0.625, 0.625, 0.1333], ["As", 0.875, 0.875, 0.1333], ["In", 0.0076, 0.9938, 0.0849], ["In", 0.2599, 0.2377, 0.0897], ["In", 0.9874, 0.5146, 0.0923], ["In", 0.2407, 0.7612, 0.0907], ["In", 0.4956, 0.0077, 0.0874], ["In", 0.7704, 0.2241, 0.0894], ["In", 0.5193, 0.4807, 0.0931], ["In", 0.7555, 0.751, 0.0886], ["As", 0.113, 0.3743, 0.0595], ["As", 0.3942, 0.143, 0.0392], ["As", 0.1347, 0.8641, 0.0351], ["As", 0.3865, 0.6271, 0.0629], ["As", 0.6466, 0.3571, 0.0492], ["As", 0.8794, 0.1063, 0.037], ["As", 0.6298, 0.8751, 0.0425], ["As", 0.889, 0.6412, 0.041], ["In", 0.0121, 0.2612, 0.007], ["In", 0.2836, 0.9975, 0.0005], ["In", 0.0087, 0.7341, 0.9816], ["In", 0.2662, 0.4877, 0.0297], ["In", 0.5032, 0.3353, 0.9941], ["In", 0.7498, 0.9434, 0.9837], ["In", 0.5354, 0.6969, 0.0159], ["In", 0.7695, 0.4909, 0.0081], ["N", 0.9692, 0.646, 0.8297], ["Si", 0.2503, 0.777, 0.8907], ["Si", 0.8655, 0.7435, 0.6444], ["Si", 0.674, 0.1935, 0.6431], ["Si", 0.6599, 0.5464, 0.7614], ["Si", 0.5793, 0.5271, 0.9468], ["Si", 0.6979, 0.7366, 0.9106], ["Si", 0.1479, 0.5883, 0.7357], ["Si", 0.0562, 0.3373, 0.6171], ["N", 0.4311, 0.7518, 0.9718], ["N", 0.5818, 0.8232, 0.9074], ["N", 0.316, 0.2904, 0.8304], ["N", 0.0147, 0.4493, 0.5869], ["N", 0.3594, 0.7019, 0.5743], ["Si", 0.3126, 0.401, 0.7128], ["N", 0.9578, 0.1034, 0.6905], ["N", 0.7328, 0.0857, 0.6075], ["N", 0.5184, 0.985, 0.7262], ["N", 0.749, 0.4266, 0.8615], ["N", 0.4861, 0.121, 0.8236], ["N", 0.0038, 0.0769, 0.5507], ["N", 0.6725, 0.5934, 0.9167], ["N", 0.2469, 0.7447, 0.8431], ["Si", 0.2711, 0.8007, 0.7349], ["N", 0.9106, 0.8511, 0.8708], ["Si", 0.5907, 0.1038, 0.7165], ["Si", 0.9718, 0.4071, 0.7081], ["N", 0.6128, 0.299, 0.6119], ["Si", 0.3771, 0.8686, 0.5118], ["N", 0.9736, 0.403, 0.9041], ["N", 0.0292, 0.444, 0.5032], ["Si", 0.3901, 0.6774, 0.5246], ["Si", 0.3459, 0.5506, 0.6684], ["N", 0.3145, 0.2663, 0.6942], ["N", 0.789, 0.8477, 0.6267], ["N", 0.8888, 0.2555, 0.5039], ["Si", 0.045, 0.7342, 0.5726], ["N", 0.8852, 0.2483, 0.8167], ["Si", 0.6218, 0.4187, 0.8393], ["Si", 0.2517, 0.3639, 0.9559], ["Si", 0.8985, 0.1262, 0.5195], ["N", 0.9708, 0.1943, 0.9435], ["Si", 0.1374, 0.7199, 0.5082], ["Si", 0.7218, 0.5089, 0.5031], ["Si", 0.0394, 0.9627, 0.5213], ["N", 0.4296, 0.4589, 0.6946], ["Si", 0.6326, 0.7502, 0.5168], ["Si", 0.9136, 0.9432, 0.7717], ["Si", 0.4973, 0.2433, 0.5853], ["N", 0.3346, 0.3399, 0.9125], ["N", 0.0116, 0.9205, 0.736], ["Si", 0.2745, 0.6476, 0.8059], ["Si", 0.5056, 0.4674, 0.544], ["Si", 0.2857, 0.0162, 0.9152], ["N", 0.3233, 0.5061, 0.6203], ["Si", 0.6373, 0.4414, 0.6149], ["Si", 0.3167, 0.8488, 0.8169], ["N", 0.702, 0.0263, 0.6987], ["N", 0.4871, 0.7787, 0.5118], ["Si", 0.3857, 0.9593, 0.7131], ["N", 0.9891, 0.2093, 0.6141], ["N", 0.1423, 0.2629, 0.8863], ["Si", 0.8507, 0.1186, 0.8013], ["N", 0.1651, 0.2625, 0.97], ["Si", 0.0043, 0.4726, 0.9477], ["Si", 0.432, 0.7949, 0.6602], ["N", 0.551, 0.1501, 0.5559], ["N", 0.7612, 0.081, 0.5248], ["N", 0.3908, 0.1981, 0.6163], ["N", 0.323, 0.7564, 0.7783], ["N", 0.2699, 0.986, 0.8149], ["Si", 0.1117, 0.1969, 0.9321], ["N", 0.7921, 0.2101, 0.6728], ["Si", 0.2858, 0.4062, 0.5898], ["N", 0.2327, 0.676, 0.9254], ["N", 0.2764, 0.1758, 0.5419], ["Si", 0.2698, 0.0389, 0.5188], ["N", 0.2421, 0.5264, 0.7024], ["N", 0.1889, 0.073, 0.6102], ["N", 0.0098, 0.6101, 0.9381], ["Si", 0.8972, 0.5819, 0.7318], ["N", 0.9707, 0.9802, 0.6186], ["Si", 0.0689, 0.0312, 0.7092], ["N", 0.1477, 0.1177, 0.7399], ["N", 0.1362, 0.8054, 0.6043], ["Si", 0.5905, 0.3167, 0.7679], ["N", 0.0023, 0.877, 0.9457], ["Si", 0.3866, 0.0328, 0.8425], ["Si", 0.6187, 0.1496, 0.8096], ["Si", 0.6533, 0.7133, 0.6936], ["N", 0.6374, 0.476, 0.6625], ["N", 0.2004, 0.9053, 0.8989], ["N", 0.8272, 0.9035, 0.56], ["N", 0.6475, 0.2932, 0.8186], ["Si", 0.7699, 0.5218, 0.6626], ["N", 0.1037, 0.6726, 0.4643], ["N", 0.423, 0.5482, 0.5168], ["N", 0.5028, 0.4465, 0.8628], ["Si", 0.2816, 0.8245, 0.588], ["Si", 0.4857, 0.5609, 0.8307], ["N", 0.1374, 0.5207, 0.8706], ["N", 0.9217, 0.9934, 0.492], ["N", 0.5514, 0.1779, 0.6754], ["N", 0.4315, 0.9007, 0.8434], ["N", 0.3584, 0.3268, 0.4792], ["N", 0.7663, 0.6633, 0.6664], ["N", 0.3394, 0.8764, 0.6296], ["Si", 0.374, 0.6689, 0.9365], ["N", 0.1085, 0.6291, 0.5473], ["Si", 0.4516, 0.4205, 0.9089], ["Si", 0.2488, 0.2224, 0.7365], ["N", 0.6751, 0.6369, 0.4885], ["N", 0.8141, 0.0027, 0.9304], ["N", 0.7048, 0.8061, 0.728], ["Si", 0.8044, 0.7482, 0.7565], ["N", 0.1695, 0.0658, 0.9401], ["N", 0.5016, 0.6885, 0.8409], ["N", 0.1476, 0.0122, 0.4947], ["Si", 0.8787, 0.8757, 0.9217], ["N", 0.027, 0.5245, 0.7292], ["N", 0.4225, 0.6585, 0.6503], ["N", 0.2525, 0.3598, 0.7563], ["N", 0.4577, 0.3312, 0.7806], ["N", 0.3755, 0.8204, 0.703], ["N", 0.9089, 0.6817, 0.5945], ["N", 0.3501, 0.0534, 0.677], ["N", 0.443, 0.5533, 0.9295], ["Si", 0.8969, 0.3114, 0.9281], ["N", 0.3601, 0.5328, 0.8086], ["Si", 0.8316, 0.9685, 0.6056], ["Si", 0.0679, 0.5566, 0.825], ["N", 0.7892, 0.7896, 0.9432], ["N", 0.8287, 0.4893, 0.5392], ["N", 0.7377, 0.114, 0.8317], ["N", 0.9559, 0.0211, 0.8115], ["Si", 0.0423, 0.088, 0.5983], ["Si", 0.8989, 0.3974, 0.5076], ["Si", 0.8803, 0.7429, 0.8378], ["N", 0.3456, 0.3944, 0.9901], ["N", 0.6134, 0.179, 0.7586], ["Si", 0.7747, 0.7853, 0.5802], ["Si", 0.8224, 0.0974, 0.7067], ["Si", 0.2421, 0.0426, 0.7704], ["N", 0.008, 0.3405, 0.6663], ["Si", 0.4033, 0.2149, 0.8005], ["Si", 0.0877, 0.9605, 0.9218], ["N", 0.8485, 0.8292, 0.7939], ["N", 0.3341, 0.1467, 0.7657], ["Si", 0.6754, 0.1101, 0.562], ["N", 0.2832, 0.7513, 0.5005], ["N", 0.8178, 0.2287, 0.8972], ["N", 0.9, 0.3958, 0.9718], ["N", 0.9844, 0.7908, 0.6651], ["N", 0.1533, 0.4683, 0.95], ["Si", 0.3352, 0.3979, 0.7963], ["Si", 0.8873, 0.1107, 0.9154], ["N", 0.0376, 0.4113, 0.8223], ["N", 0.2253, 0.4208, 0.5449], ["Si", 0.7464, 0.5576, 0.8774], ["N", 0.6082, 0.428, 0.5142], ["Si", 0.2578, 0.9899, 0.6464], ["N", 0.8137, 0.442, 0.4697], ["N", 0.7096, 0.8549, 0.493], ["N", 0.594, 0.6111, 0.7219], ["N", 0.3869, 0.7794, 0.9025], ["N", 0.3777, 0.99, 0.4879], ["N", 0.1973, 0.3072, 0.6091], ["Si", 0.4575, 0.8519, 0.9387], ["Si", 0.2616, 0.1842, 0.5936], ["Si", 0.9587, 0.9679, 0.8547], ["N", 0.7685, 0.6907, 0.8648], ["Si", 0.8824, 0.5196, 0.5834], ["N", 0.6653, 0.7289, 0.5635], ["Si", 0.9345, 0.217, 0.6608], ["N", 0.7831, 0.4785, 0.6152], ["Si", 0.0977, 0.4848, 0.5436], ["Si", 0.4057, 0.1811, 0.6658], ["N", 0.5728, 0.8156, 0.6715], ["N", 0.1389, 0.9535, 0.6719], ["Si", 0.3112, 0.3129, 0.5245], ["N", 0.9997, 0.0442, 0.8913], ["N", 0.8544, 0.4845, 0.6985], ["Si", 0.0776, 0.3881, 0.8709], ["N", 0.7862, 0.6063, 0.7643], ["N", 0.5634, 0.3868, 0.938], ["Si", 0.4922, 0.7935, 0.8685], ["N", 0.6362, 0.4171, 0.7396], ["Si", 0.059, 0.882, 0.6384], ["Si", 0.795, 0.9442, 0.5135], ["N", 0.0528, 0.8225, 0.5313], ["Si", 0.6273, 0.9073, 0.7062], ["N", 0.6027, 0.5207, 0.8057], ["N", 0.2705, 0.9395, 0.7409], ["Si", 0.14, 0.5766, 0.9174], ["N", 0.6141, 0.56, 0.9925], ["N", 0.3008, 0.9218, 0.5507], ["N", 0.9218, 0.7174, 0.7314], ["N", 0.9548, 0.3187, 0.745], ["N", 0.1526, 0.7299, 0.7227], ["N", 0.3278, 0.1092, 0.8805], ["Si", 0.7765, 0.2646, 0.8493], ["Si", 0.5632, 0.4829, 0.7026], ["N", 0.8402, 0.062, 0.7562], ["N", 0.4148, 0.3509, 0.5618], ["Si", 0.0258, 0.7912, 0.7137], ["Si", 0.421, 0.6035, 0.604], ["Si", 0.2835, 0.2514, 0.8766], ["Si", 0.9658, 0.3347, 0.7911], ["N", 0.537, 0.5203, 0.5896], ["N", 0.3858, 0.971, 0.9465], ["N", 0.1608, 0.5884, 0.7868]]}, "structure_after_r2scan": {"lattice_angstrom": [[12.219, 0.0, 0.0], [0.0, 12.219, 0.0], [0.0, 0.0, 34.382]], "sites_fractional": [["In", 0.0324, 0.0109, 0.4412], ["In", 0.2564, 0.2761, 0.4324], ["In", 0.0035, 0.5275, 0.4504], ["In", 0.2428, 0.7137, 0.4351], ["In", 0.4693, 0.9971, 0.4393], ["In", 0.7766, 0.2728, 0.4483], ["In", 0.4782, 0.4454, 0.4641], ["In", 0.7338, 0.7334, 0.4438], ["As", 0.1086, 0.3902, 0.3989], ["As", 0.3675, 0.1312, 0.3935], ["As", 0.134, 0.8699, 0.397], ["As", 0.3937, 0.5987, 0.4031], ["As", 0.614, 0.3645, 0.406], ["As", 0.8831, 0.1292, 0.4018], ["As", 0.6127, 0.875, 0.4006], ["As", 0.8716, 0.6268, 0.3995], ["In", 0.9999, 0.2514, 0.3544], ["In", 0.2468, 0.9971, 0.3523], ["In", 0.9969, 0.7493, 0.3554], ["In", 0.2527, 0.5017, 0.3555], ["In", 0.5049, 0.2546, 0.3541], ["In", 0.7492, 0.0003, 0.3574], ["In", 0.4936, 0.7435, 0.3559], ["In", 0.7415, 0.4941, 0.3589], ["As", 0.125, 0.125, 0.311], ["As", 0.375, 0.375, 0.311], ["As", 0.125, 0.625, 0.311], ["As", 0.375, 0.875, 0.311], ["As", 0.625, 0.125, 0.311], ["As", 0.875, 0.375, 0.311], ["As", 0.625, 0.625, 0.311], ["As", 0.875, 0.875, 0.311], ["In", 0.0, 0.0, 0.2665], ["In", 0.25, 0.25, 0.2665], ["In", 0.0, 0.5, 0.2665], ["In", 0.25, 0.75, 0.2665], ["In", 0.5, 0.0, 0.2665], ["In", 0.75, 0.25, 0.2665], ["In", 0.5, 0.5, 0.2665], ["In", 0.75, 0.75, 0.2665], ["As", 0.125, 0.375, 0.2221], ["As", 0.375, 0.125, 0.2221], ["As", 0.125, 0.875, 0.2221], ["As", 0.375, 0.625, 0.2221], ["As", 0.625, 0.375, 0.2221], ["As", 0.875, 0.125, 0.2221], ["As", 0.625, 0.875, 0.2221], ["As", 0.875, 0.625, 0.2221], ["In", 0.0, 0.25, 0.1777], ["In", 0.25, 0.0, 0.1777], ["In", 0.0, 0.75, 0.1777], ["In", 0.25, 0.5, 0.1777], ["In", 0.5, 0.25, 0.1777], ["In", 0.75, 0.0, 0.1777], ["In", 0.5, 0.75, 0.1777], ["In", 0.75, 0.5, 0.1777], ["As", 0.125, 0.125, 0.1333], ["As", 0.375, 0.375, 0.1333], ["As", 0.125, 0.625, 0.1333], ["As", 0.375, 0.875, 0.1333], ["As", 0.625, 0.125, 0.1333], ["As", 0.875, 0.375, 0.1333], ["As", 0.625, 0.625, 0.1333], ["As", 0.875, 0.875, 0.1333], ["In", 0.0048, 0.9949, 0.0841], ["In", 0.2576, 0.2408, 0.0889], ["In", 0.9855, 0.5162, 0.092], ["In", 0.2395, 0.7625, 0.0901], ["In", 0.4946, 0.0086, 0.0867], ["In", 0.7678, 0.2258, 0.0885], ["In", 0.5178, 0.4815, 0.0924], ["In", 0.7548, 0.7514, 0.0877], ["As", 0.1088, 0.3754, 0.0584], ["As", 0.3928, 0.1452, 0.0379], ["As", 0.1316, 0.8645, 0.0339], ["As", 0.3822, 0.6253, 0.062], ["As", 0.6413, 0.3566, 0.0479], ["As", 0.8752, 0.1059, 0.0361], ["As", 0.6254, 0.8739, 0.0417], ["As", 0.8866, 0.6401, 0.0398], ["In", 0.0057, 0.2618, 0.0059], ["In", 0.2784, 0.9995, 0.9994], ["In", 0.0074, 0.7327, 0.9803], ["In", 0.2568, 0.4932, 0.0269], ["In", 0.494, 0.3336, 0.9931], ["In", 0.7424, 0.9399, 0.9821], ["In", 0.5283, 0.6975, 0.0144], ["In", 0.7626, 0.4921, 0.0065], ["N", 0.9579, 0.6415, 0.8292], ["Si", 0.2401, 0.7753, 0.8896], ["Si", 0.8557, 0.7366, 0.6442], ["Si", 0.6643, 0.1857, 0.642], ["Si", 0.65, 0.5415, 0.7602], ["Si", 0.5714, 0.5264, 0.9458], ["Si", 0.6887, 0.7341, 0.9086], ["Si", 0.1387, 0.5832, 0.7345], ["Si", 0.0482, 0.3294, 0.6161], ["N", 0.4239, 0.7519, 0.9705], ["N", 0.5721, 0.8205, 0.9057], ["N", 0.3054, 0.2872, 0.8291], ["N", 0.0068, 0.4413, 0.5859], ["N", 0.3513, 0.6941, 0.5734], ["Si", 0.3029, 0.3948, 0.7116], ["N", 0.9487, 0.0968, 0.6891], ["N", 0.7232, 0.0775, 0.6063], ["N", 0.5095, 0.9787, 0.7252], ["N", 0.7407, 0.4245, 0.8595], ["N", 0.4749, 0.1171, 0.823], ["N", 0.9961, 0.0684, 0.5496], ["N", 0.6634, 0.5906, 0.9146], ["N", 0.235, 0.742, 0.8422], ["Si", 0.262, 0.7958, 0.7339], ["N", 0.9028, 0.8487, 0.8696], ["Si", 0.5817, 0.0977, 0.7158], ["Si", 0.9632, 0.4006, 0.7069], ["N", 0.6035, 0.2911, 0.6109], ["Si", 0.3696, 0.8598, 0.5109], ["N", 0.9637, 0.4013, 0.9027], ["N", 0.0229, 0.4336, 0.5025], ["Si", 0.3836, 0.6692, 0.524], ["Si", 0.3374, 0.5439, 0.6674], ["N", 0.3051, 0.2599, 0.693], ["N", 0.7802, 0.8392, 0.6255], ["N", 0.8797, 0.2466, 0.5028], ["Si", 0.0367, 0.7258, 0.5715], ["N", 0.8744, 0.2443, 0.8152], ["Si", 0.6119, 0.4163, 0.8388], ["Si", 0.2426, 0.3619, 0.955], ["Si", 0.8902, 0.1173, 0.5188], ["N", 0.961, 0.1929, 0.9423], ["Si", 0.1295, 0.7111, 0.5071], ["Si", 0.715, 0.5003, 0.5023], ["Si", 0.0319, 0.9543, 0.5202], ["N", 0.4205, 0.4518, 0.694], ["Si", 0.6259, 0.7409, 0.516], ["Si", 0.9045, 0.9395, 0.7704], ["Si", 0.4887, 0.2352, 0.5844], ["N", 0.3252, 0.3378, 0.9114], ["N", 0.0019, 0.9149, 0.7348], ["Si", 0.2637, 0.6439, 0.8052], ["Si", 0.4983, 0.4592, 0.5435], ["Si", 0.2755, 0.0146, 0.9143], ["N", 0.3155, 0.4982, 0.6194], ["Si", 0.6285, 0.4333, 0.6141], ["Si", 0.3063, 0.8449, 0.8156], ["N", 0.693, 0.0197, 0.698], ["N", 0.4803, 0.7708, 0.5109], ["Si", 0.3768, 0.953, 0.712], ["N", 0.9807, 0.202, 0.6129], ["N", 0.133, 0.2613, 0.8855], ["Si", 0.8404, 0.1139, 0.8002], ["N", 0.1556, 0.2609, 0.9693], ["Si", 0.9939, 0.472, 0.946], ["Si", 0.4233, 0.7884, 0.6592], ["N", 0.5428, 0.1426, 0.5547], ["N", 0.7529, 0.0716, 0.5241], ["N", 0.3825, 0.1898, 0.6151], ["N", 0.3118, 0.7521, 0.7775], ["N", 0.2583, 0.9817, 0.8139], ["Si", 0.1024, 0.1957, 0.9313], ["N", 0.7832, 0.2027, 0.6714], ["Si", 0.2777, 0.3977, 0.5891], ["N", 0.2242, 0.6739, 0.9244], ["N", 0.2691, 0.1675, 0.5409], ["Si", 0.2625, 0.0304, 0.5183], ["N", 0.2339, 0.5217, 0.7014], ["N", 0.1796, 0.0648, 0.609], ["N", 0.0016, 0.6094, 0.9366], ["Si", 0.8884, 0.5757, 0.7304], ["N", 0.9618, 0.9725, 0.6176], ["Si", 0.0596, 0.0249, 0.7079], ["N", 0.1389, 0.1114, 0.7384], ["N", 0.1273, 0.7969, 0.6032], ["Si", 0.5807, 0.3114, 0.7672], ["N", 0.9938, 0.8746, 0.9447], ["Si", 0.3746, 0.029, 0.8414], ["Si", 0.6079, 0.1445, 0.8092], ["Si", 0.6441, 0.7064, 0.6926], ["N", 0.628, 0.4683, 0.6615], ["N", 0.1909, 0.9033, 0.8982], ["N", 0.8194, 0.8939, 0.559], ["N", 0.6376, 0.289, 0.8185], ["Si", 0.7603, 0.5144, 0.6617], ["N", 0.0988, 0.6644, 0.4629], ["N", 0.4166, 0.5403, 0.516], ["N", 0.4929, 0.4449, 0.8621], ["Si", 0.2731, 0.8161, 0.5871], ["Si", 0.475, 0.5579, 0.8295], ["N", 0.1276, 0.518, 0.8695], ["N", 0.9138, 0.985, 0.4909], ["N", 0.5422, 0.1706, 0.6745], ["N", 0.4213, 0.8976, 0.8418], ["N", 0.3519, 0.3188, 0.4785], ["N", 0.7566, 0.6558, 0.6657], ["N", 0.3303, 0.8686, 0.6286], ["Si", 0.3656, 0.6686, 0.9355], ["N", 0.0992, 0.6206, 0.5459], ["Si", 0.442, 0.4193, 0.9082], ["Si", 0.2392, 0.2166, 0.7354], ["N", 0.6669, 0.6275, 0.4871], ["N", 0.8065, 0.0001, 0.9292], ["N", 0.6959, 0.7993, 0.727], ["Si", 0.7963, 0.7422, 0.7556], ["N", 0.1598, 0.0644, 0.9393], ["N", 0.4868, 0.6862, 0.8392], ["N", 0.1407, 0.0033, 0.4938], ["Si", 0.8705, 0.872, 0.9201], ["N", 0.0186, 0.5191, 0.7273], ["N", 0.4134, 0.6517, 0.6493], ["N", 0.2439, 0.3543, 0.7549], ["N", 0.4483, 0.3271, 0.7799], ["N", 0.3657, 0.8143, 0.7017], ["N", 0.8994, 0.6738, 0.5932], ["N", 0.3418, 0.0461, 0.6757], ["N", 0.4344, 0.5525, 0.929], ["Si", 0.8875, 0.3095, 0.9268], ["N", 0.3494, 0.529, 0.8074], ["Si", 0.8231, 0.9596, 0.6044], ["Si", 0.0579, 0.5534, 0.824], ["N", 0.7795, 0.787, 0.9414], ["N", 0.8222, 0.4819, 0.5381], ["N", 0.7276, 0.1084, 0.8301], ["N", 0.9469, 0.0175, 0.81], ["Si", 0.0332, 0.0801, 0.5972], ["Si", 0.8919, 0.389, 0.507], ["Si", 0.8711, 0.7411, 0.8367], ["N", 0.3367, 0.3942, 0.9889], ["N", 0.603, 0.1737, 0.758], ["Si", 0.7695, 0.7746, 0.5791], ["Si", 0.8134, 0.0918, 0.7054], ["Si", 0.2327, 0.0373, 0.7691], ["N", 0.0002, 0.3332, 0.6652], ["Si", 0.3929, 0.2107, 0.7994], ["Si", 0.0784, 0.9594, 0.9209], ["N", 0.8404, 0.8247, 0.7928], ["N", 0.3247, 0.1416, 0.7646], ["Si", 0.6664, 0.1011, 0.561], ["N", 0.2768, 0.7427, 0.4997], ["N", 0.8078, 0.2265, 0.8959], ["N", 0.8908, 0.395, 0.9704], ["N", 0.9754, 0.783, 0.6642], ["N", 0.1435, 0.4663, 0.9489], ["Si", 0.3252, 0.394, 0.7951], ["Si", 0.8783, 0.1087, 0.9139], ["N", 0.0273, 0.4082, 0.8212], ["N", 0.2183, 0.4129, 0.5441], ["Si", 0.7396, 0.5556, 0.8756], ["N", 0.6014, 0.4192, 0.5138], ["Si", 0.2487, 0.9823, 0.6453], ["N", 0.8069, 0.4342, 0.4691], ["N", 0.7039, 0.8448, 0.4918], ["N", 0.5841, 0.6045, 0.7207], ["N", 0.3769, 0.7787, 0.9013], ["N", 0.3699, 0.9818, 0.4872], ["N", 0.1888, 0.2985, 0.608], ["Si", 0.4493, 0.8513, 0.9369], ["Si", 0.2532, 0.1755, 0.5926], ["Si", 0.952, 0.9653, 0.8534], ["N", 0.7581, 0.6899, 0.8631], ["Si", 0.874, 0.5124, 0.5825], ["N", 0.6601, 0.718, 0.5623], ["Si", 0.926, 0.2101, 0.6595], ["N", 0.774, 0.4713, 0.6142], ["Si", 0.0902, 0.4758, 0.543], ["Si", 0.3964, 0.1741, 0.6648], ["N", 0.5637, 0.8093, 0.6709], ["N", 0.1295, 0.9467, 0.6709], ["Si", 0.3045, 0.3047, 0.5238], ["N", 0.9909, 0.0423, 0.8901], ["N", 0.8458, 0.4776, 0.6973], ["Si", 0.068, 0.3858, 0.8698], ["N", 0.7769, 0.6002, 0.7626], ["N", 0.554, 0.3862, 0.9374], ["Si", 0.4821, 0.7912, 0.8669], ["N", 0.6274, 0.4117, 0.7391], ["Si", 0.0501, 0.8741, 0.6373], ["Si", 0.7878, 0.9352, 0.5127], ["N", 0.0458, 0.8141, 0.5303], ["Si", 0.6183, 0.9008, 0.7055], ["N", 0.5927, 0.5179, 0.8049], ["N", 0.2622, 0.9342, 0.74], ["Si", 0.1318, 0.5745, 0.9163], ["N", 0.6076, 0.5611, 0.9911], ["N", 0.293, 0.9127, 0.5496], ["N", 0.9132, 0.711, 0.7306], ["N", 0.9477, 0.3128, 0.744], ["N", 0.1436, 0.7247, 0.7217], ["N", 0.3162, 0.107, 0.8793], ["Si", 0.7664, 0.2626, 0.8479], ["Si", 0.554, 0.476, 0.7017], ["N", 0.8318, 0.0585, 0.7548], ["N", 0.4072, 0.3429, 0.5609], ["Si", 0.017, 0.7851, 0.7128], ["Si", 0.4129, 0.5959, 0.6032], ["Si", 0.2739, 0.2491, 0.8756], ["Si", 0.9565, 0.3299, 0.7901], ["N", 0.5282, 0.5129, 0.589], ["N", 0.3775, 0.9708, 0.945], ["N", 0.1501, 0.5846, 0.7858]]}, "definitions": "The barrier for holes is the channel's valence edge less the insulator's, and that for electrons is the insulator's conduction edge less the channel's. By our own rule, the glass's valence edge passes over one filled level for every 20 anions, which in oxides usually puts it 0.2 to 0.7 eV under the highest, and with nitrogen can put it further. Its conduction edge passes over up to as many empty levels that are spread over fewer than ten atoms.", "run_times": ["r²SCAN and HSE06 on the channel's crystal in our DFT code (8 atoms): 52 s on 16 vCPUs (AMD EPYC).", "melt, quench and vibrations of the glass with PET-MAD, 6 runs (133 atoms): 1,193 to 2,616 s each on 4 vCPUs (AMD EPYC, Intel Xeon).", "r²SCAN relaxation of the glass in our DFT code, 4 runs (133 atoms): 79 to 290 s each on 16 vCPUs (AMD EPYC, Intel Xeon).", "levels of the glass in our DFT code, once with HSE06 and twice with dielectric-dependent PBE0, 4 runs (133 atoms): 159 to 554 s each on 16 vCPUs (AMD EPYC).", "r²SCAN relaxation of the glass in our DFT code, with no result, 2 runs: 426 to 489 s each on 16 vCPUs (AMD EPYC, Intel Xeon).", "melt and quench of the insulator on the channel with PET-MAD, 10 runs (299 atoms): 813 to 1,585 s each on 16 vCPUs (Intel Xeon).", "r²SCAN relaxation of the stack in our DFT code, 10 runs (299 atoms): 333 to 717 s each on 16 vCPUs (AMD EPYC, Intel Xeon)."]}